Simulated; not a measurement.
{"formula": "HfTaVO6", "space_group": "P4_2nm", "property": "infrared spectrum", "method": {"name": "r²SCAN+U (U = 1 eV on V), from the harmonic vibrations at Γ and the Born charges, with those charges from Berry phases, and with the electronic permittivity in HSE06", "program": "dft", "known_error": "In our tests of r²SCAN on 200 measured infrared and Raman lines of 41 crystals, half of the frequencies were within 1.6% and nine in ten within 7%, soft ones worst, but no intensity was compared with a measurement; none of those tests was on a magnet."}, "notes": ["In our tests HSE06's electronic permittivity was 5% below the measured one in MnO, and 7 to 25% below PBEsol+U's in four oxides.", "By symmetry, the optical modes are 3B1 + 9B2, seen in Raman spectra alone; 8A1 + 14E, seen in both Raman and infrared spectra; and 3A2, seen in neither.", "Only a few kinds of bond are examined in naming a mode's motion, so it may also stretch others.", "The magnetic order has less symmetry than the atoms, and the modes are averaged over its domains, so any splitting that it causes is left out.", "The lines are at their harmonic, transverse frequencies. Stability away from Γ wasn't calculated. Intensities are areas, averaged over directions and for a mole of the formula as it's written. A relative one has the largest as 100, and is null where symmetry forbids the line. Brackets give the direction of the field that is absorbed. Only the main shares of the kinetic energy are given.", "The values leave out spin–orbit coupling.", "The remaining notes are on the crystal's structure and ground state.", "In our tests on oxides, the gap in r²SCAN with a U missed measured ones by 0.5 eV on average, and was about as often too wide as too narrow.", "r²SCAN+U can choose the wrong magnetic order, or give one to a crystal that really has none."], "values": {"infrared_active_lines": 22, "strongest_line_cm-1": 270, "its_intensity_km_per_mol": 2512, "total_intensity_km_per_mol": 12922, "highest_polar_longitudinal_frequency_cm-1": 812, "lines": [{"frequency_cm-1": 56, "symmetry": "E (⊥ c)", "relative_intensity": 0, "raman_active": true, "kinetic_energy": "Hf 52%, Ta 44%"}, {"frequency_cm-1": 121, "symmetry": "B2", "relative_intensity": null, "raman_active": true, "kinetic_energy": "Hf 52%, Ta 37%"}, {"frequency_cm-1": 129, "symmetry": "E (⊥ c)", "relative_intensity": 7, "raman_active": true, "kinetic_energy": "Hf 32%, Ta 30%, V 27%"}, {"frequency_cm-1": 137, "symmetry": "B1", "relative_intensity": null, "raman_active": true, "kinetic_energy": "O 100%"}, {"frequency_cm-1": 160, "symmetry": "E (⊥ c)", "relative_intensity": 61, "raman_active": true, "kinetic_energy": "O 75%, Ta 23%"}, {"frequency_cm-1": 173, "symmetry": "E (⊥ c)", "relative_intensity": 5, "raman_active": true, "kinetic_energy": "Hf 60%, Ta 29%"}, {"frequency_cm-1": 209, "symmetry": "B2", "relative_intensity": null, "raman_active": true, "kinetic_energy": "Ta 52%, Hf 37%"}, {"frequency_cm-1": 213, "symmetry": "A2", "relative_intensity": null, "raman_active": false, "kinetic_energy": "O 100%"}, {"frequency_cm-1": 224, "symmetry": "A1 (∥ c)", "relative_intensity": 6, "raman_active": true, "kinetic_energy": "Hf 62%, Ta 32%"}, {"frequency_cm-1": 227, "symmetry": "A2", "relative_intensity": null, "raman_active": false, "kinetic_energy": "O 100%"}, {"frequency_cm-1": 239, "symmetry": "E (⊥ c)", "relative_intensity": 49, "raman_active": true, "kinetic_energy": "O 72%"}, {"frequency_cm-1": 270, "symmetry": "A1 (∥ c)", "relative_intensity": 100, "raman_active": true, "kinetic_energy": "O 57%, Ta 31%"}, {"frequency_cm-1": 274, "symmetry": "E (⊥ c)", "relative_intensity": 53, "raman_active": true, "kinetic_energy": "V 75%, O 17%"}, {"frequency_cm-1": 292, "symmetry": "E (⊥ c)", "relative_intensity": 0, "raman_active": true, "kinetic_energy": "V 47%, O 32%"}, {"frequency_cm-1": 303, "symmetry": "E (⊥ c)", "relative_intensity": 0, "raman_active": true, "kinetic_energy": "O 81%, V 16%"}, {"frequency_cm-1": 313, "symmetry": "B2", "relative_intensity": null, "raman_active": true, "kinetic_energy": "V 76%, O 17%"}, {"frequency_cm-1": 337, "symmetry": "B1", "relative_intensity": null, "raman_active": true, "kinetic_energy": "O 100%"}, {"frequency_cm-1": 337, "symmetry": "E (⊥ c)", "relative_intensity": 0, "raman_active": true, "kinetic_energy": "O 97%"}, {"frequency_cm-1": 361, "symmetry": "A1 (∥ c)", "relative_intensity": 61, "raman_active": true, "kinetic_energy": "V 79%, O 20%", "motion": "stretches V–O"}, {"frequency_cm-1": 382, "symmetry": "B1", "relative_intensity": null, "raman_active": true, "kinetic_energy": "O 100%"}, {"frequency_cm-1": 410, "symmetry": "E (⊥ c)", "relative_intensity": 6, "raman_active": true, "kinetic_energy": "O 97%"}, {"frequency_cm-1": 417, "symmetry": "A2", "relative_intensity": null, "raman_active": false, "kinetic_energy": "O 100%"}, {"frequency_cm-1": 428, "symmetry": "B2", "relative_intensity": null, "raman_active": true, "kinetic_energy": "O 94%", "motion": "stretches V–O"}, {"frequency_cm-1": 437, "symmetry": "E (⊥ c)", "relative_intensity": 0, "raman_active": true, "kinetic_energy": "O 96%", "motion": "stretches Ta–O and V–O"}, {"frequency_cm-1": 467, "symmetry": "E (⊥ c)", "relative_intensity": 78, "raman_active": true, "kinetic_energy": "O 94%", "motion": "stretches V–O and Ta–O"}, {"frequency_cm-1": 505, "symmetry": "A1 (∥ c)", "relative_intensity": 1, "raman_active": true, "kinetic_energy": "O 99%", "motion": "stretches V–O"}, {"frequency_cm-1": 533, "symmetry": "A1 (∥ c)", "relative_intensity": 0, "raman_active": true, "kinetic_energy": "O 100%"}, {"frequency_cm-1": 535, "symmetry": "E (⊥ c)", "relative_intensity": 46, "raman_active": true, "kinetic_energy": "O 99%", "motion": "stretches Ta–O"}, {"frequency_cm-1": 558, "symmetry": "B2", "relative_intensity": null, "raman_active": true, "kinetic_energy": "O 97%", "motion": "stretches V–O"}, {"frequency_cm-1": 562, "symmetry": "E (⊥ c)", "relative_intensity": 39, "raman_active": true, "kinetic_energy": "O 97%", "motion": "stretches Ta–O"}, {"frequency_cm-1": 619, "symmetry": "B2", "relative_intensity": null, "raman_active": true, "kinetic_energy": "O 99%", "motion": "stretches Ta–O"}, {"frequency_cm-1": 631, "symmetry": "A1 (∥ c)", "relative_intensity": 0, "raman_active": true, "kinetic_energy": "O 100%", "motion": "stretches Ta–O"}, {"frequency_cm-1": 656, "symmetry": "B2", "relative_intensity": null, "raman_active": true, "kinetic_energy": "O 90%", "motion": "stretches V–O"}, {"frequency_cm-1": 690, "symmetry": "A1 (∥ c)", "relative_intensity": 2, "raman_active": true, "kinetic_energy": "O 100%", "motion": "stretches V–O and Ta–O"}, {"frequency_cm-1": 702, "symmetry": "B2", "relative_intensity": null, "raman_active": true, "kinetic_energy": "O 89%", "motion": "stretches Ta–O and V–O"}, {"frequency_cm-1": 809, "symmetry": "A1 (∥ c)", "relative_intensity": 0, "raman_active": true, "kinetic_energy": "O 100%", "motion": "stretches Ta–O"}, {"frequency_cm-1": 838, "symmetry": "B2", "relative_intensity": null, "raman_active": true, "kinetic_energy": "O 99%", "motion": "stretches Ta–O"}]}, "structure": {"cell": {"a": 4.733, "c": 9.319}, "sites": [["Hf", "2a", 0, 0, 0], ["Ta", "2a", 0, 0, 0.3367], ["V", "2a", 0, 0, 0.6696], ["O", "4c", 0.1913, 0.1913, 0.499], ["O", "4c", 0.1979, 0.1979, 0.1763], ["O", "4c", 0.2028, 0.2028, 0.8332]], "relaxed_in": "r²SCAN+U (U = 1 eV on V)", "starting_structure": "a calculated one from the Alexandria database"}, "ground_state": {"method": "r²SCAN+U", "program": "dft", "energy_above_hull_meV_per_atom": 25, "magnetic_order": "antiferromagnetic"}, "notes_on_the_results": {"notes": ["The Born charges, as means over directions and each element's atoms, are 5.73 for Hf, 7.35 for Ta, 3.92 for V and −2.83 for O. A line's dipole needn't follow from the mean Born charges, since their principal values run from 3.02 to 4.76 for V and from −4.75 to −1.29 for O."]}, "run_times": {"this_property": ["r²SCAN+U finite-difference Γ-point phonons with their ground state (36 atoms, 32 k-points, spin-polarised): 18 min on 16 vCPUs (AMD EPYC).", "r²SCAN+U single point with Berry-phase polarisation, 55 runs (36 atoms, 72 k-points, spin-polarised): 53 s to 3.9 min each on 16 vCPUs, summing to 2.0 h.", "HSE06 single point (36 atoms, 12 k-points, spin-polarised): 7.3 min on 16 vCPUs (AMD EPYC).", "HSE06 DFPT permittivity and Born charges with their ground state (36 atoms, 12 k-points, further k-points of its own for the field's response, spin-polarised): 18 min on 32 vCPUs (Intel Xeon).", "Together these used 48 vCPU-hours."]}}